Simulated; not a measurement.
{"property": "core-level binding energies and their shifts (XPS)", "surface": "Si₀.₅Ge₀.₅(100)-(2×1), with one Cl on each dimer atom", "species": "The face's own top atoms, with nothing added.", "structure_from": "r²SCAN+rVV10 in our DFT code relaxed it.", "series": ["Core levels of the Cl-ended (100) faces of Si and Ge, changing the share of Ge", "Core levels of Si₀.₅Ge₀.₅(100), changing how the surface is ended"], "slab": "The slab was cut from the bulk crystal, with 7 atomic layers and an H-capped back. The lowest 2 layers and their H are held. Here its cell has 28 Si, 28 Ge, 16 H and 8 Cl in all, on 1.22 nm². The alloy is one random arrangement, with each layer half Ge and every dimer Si–Ge, whereas Ge gathers at a real face.", "definition": "A binding energy is the energy that takes one electron out of that atom's core shell, with the other electrons relaxed and the nuclei held, as in the main line of an X-ray photoelectron spectrum (XPS). It counts from the clean face's vacuum level, with the substrate's own lines held where they are on the clean face, as spectra are aligned in practice. A measured spectrum counts from the sample's Fermi level, and so lies several eV lower, so it's the distances between the lines here, the substrate's included, that compare with one. A shift is this line less the other, so that a positive one is a higher binding energy. Its initial-state part is the change in the depth of the shell's Kohn–Sham level without a hole, and its final-state part is the rest, which is negative where the hole is better screened. Satellites, multiplets and vibrations are left out.", "method": "Plane-wave PAW DFT in VASP 6.6.1, in r²SCAN, HSE06 and PBEsol, all on that one structure, with a cutoff of 450 eV, real-space projectors, Gaussian smearing of 0.05 eV, a shifted 2×2 mesh, and the Coulomb kernel cut off across the vacuum. The PAW files are Si_GW, Ge_d, H and Cl_GW. Each energy is the difference of two self-consistent total energies, with and without the hole (ΔSCF). The hole is spherical and has no spin, and the rest of the core is frozen. The runs have no spin. The electron leaves the slab. Our own classical correction turns the thin slab, with a hole in every cell, into a thick solid with one hole. It treats the hole as a charge in a layered dielectric (after Komsa and Pasquarello, Phys. Rev. Lett. 110, 095505, 2013), whose permittivity is the slab's own answer to a field in r²SCAN. With a hole the bands' fillings are held, with few or no empty bands, so VASP's warnings of too few bands and of their order are expected. The energy is minimised until a step gains under 3 meV, or for at most 16 steps (twice, if those still gain over 30), in PBEsol from the ground state's orbitals, and then in each other functional from the last one's. That aims at the state which grows out of the ground state, though where the hole pulls an empty level down, electrons can drift into it. Ge's 3d shell is in the valence, so a hole in its 3p shell stands in for one in 3d. HSE06 took one point of that mesh, plus r²SCAN's change from there to the whole mesh. Charges are Bader's, from critic2, and count the hole's own. They're only a rough guide to a shift, since a hole makes its atom's basin swell, and the border between two atoms of one element moves easily. A bond here is a distance within about 0.4 Å of the sum of two covalent radii.", "scale": "The calculation gives only differences, so each functional is made to match one measured line of each element, which no shift depends on: Cl 2p3/2 at 207.39 eV in HCl gas (as given by Beach, 1985); Si 2p3/2 at 107.1 eV in SiH4 gas (our estimate from the 107.3 eV that Ozaki et al., 2016 give for Si 2p, which we take for the doublet's centre); Ge 3d5/2 at 36.85 eV in GeH4 gas (our estimate from the unresolved doublet's 36.9 eV in Perry and Jolly, 1973, on a later calibration).", "known_errors": "Our lab check was on bare and ended faces of Si, Ge, diamond and SiC, small organic molecules on Si and Ge, and bare III–V faces. r²SCAN missed 31 measured shifts between two lines of one element in one sample by 0.12 eV on average, or 25% of their mean size (HSE06 by 0.12 eV and PBEsol by 0.14 eV), and by 0.6 at most, and had the right sign in 24 of the 25 of 0.2 eV or more. It missed 6 distances between lines of unlike elements by 0.17 eV on average, or 0.06% (HSE06 by 0.16 eV and PBEsol by 0.24 eV), and by 0.3 at most. In a change of those from one species or surface to another it missed by 0.23 eV, or 25% of the changes' mean size. That met our own marks. On the molecules by which we chose the PAW files, r²SCAN's shifts differed on average from those of all-electron PySCF, whose whole core relaxes, by 0.09 eV for Cl (3%; 7 molecules; 0.03 eV in the final-state part alone), 0.18 eV for Si (7%; 6 molecules; 0.11 eV in the final-state part alone) and 0.04 eV for Ge (1%; 5 molecules; 0.10 eV in the final-state part alone). In tests on a few insulators and semiconductors, a line moved by 0.03 eV on average and 0.16 at most with the holes twice as far apart, at the same coverage (21 holes, in PBEsol); by 0.03 eV on average and 0.10 at most with a thicker slab (9 holes, in PBEsol); by 0.01 eV on average and 0.08 at most with a finer k-mesh (15 holes, in PBEsol); by 0.03 eV on average and 0.13 at most with a cutoff of 600 eV and exact projectors (9 holes, in r²SCAN). Between our thin slabs of one compound, the distance of the substrate's own lines from each other varies by up to about 0.4 eV (0.7 in SrTiO₃). A line also depends on its structure: bonds 0.02 Å shorter moved one molecule's Hf 4f by 0.22 eV.", "substrate": {"about": "Its own lines are of a hole on one atom near the clean slab's middle, which is only 6 Å under its outermost atoms, moved by their initial-state shifts to the mean of that element's atoms there.", "binding_energy_eV": {"Si 2p3/2": {"r²SCAN": 105.31, "HSE06": 105.43, "PBEsol": 105.36}, "Ge 3d5/2": {"r²SCAN": 34.98, "HSE06": 35.11, "PBEsol": 34.96}}, "standard_deviation_of_those_atoms'_levels_in_r²SCAN_eV": {"Si": 0.14, "Ge": 0.1}, "electronic_permittivity_in_the_slab's_middle_in_r²SCAN": 12.5}, "lines": [{"line": "Cl 2p3/2", "atom": "Cl1", "which_is": "Cl bonded to Ge", "atoms_like_it_with_itself": 4, "bond_lengths_ang": {"Ge": [2.16]}, "height_over_the_clean_face's_outermost_heavy_atom_ang": -0.1, "binding_energy_eV": {"r²SCAN": 204.16, "HSE06": 204.19, "PBEsol": 204.11}, "in_r²SCAN": {"bader_charge_without_and_with_the_hole_e": [-0.52, 0.1], "correction_for_the_hole's_images_already_included_eV": 2.55}}, {"line": "Si 2p3/2", "atom": "Si2", "which_is": "Si bonded to Cl and 3 Ge", "atoms_like_it_with_itself": 1, "bond_lengths_ang": {"Cl": [2.04], "Ge": [2.38, 2.39, 2.46]}, "height_over_the_clean_face's_outermost_heavy_atom_ang": -2.0, "binding_energy_eV": {"r²SCAN": 106.12, "HSE06": 106.24, "PBEsol": 106.09}, "shifts": [{"from": "the substrate's own line", "eV": {"r²SCAN": 0.81, "HSE06": 0.8, "PBEsol": 0.73}, "initial-state_part_in_r²SCAN_eV": 0.63, "final-state_part_in_r²SCAN_eV": 0.18}], "in_r²SCAN": {"bader_charge_without_and_with_the_hole_e": [1.05, 0.18], "correction_for_the_hole's_images_already_included_eV": 2.38}}, {"line": "Ge 3d5/2", "atom": "Ge3", "which_is": "Ge bonded to Cl, 2 Ge and Si", "atoms_like_it_with_itself": 1, "bond_lengths_ang": {"Cl": [2.16], "Ge": [2.44, 2.45], "Si": [2.47]}, "height_over_the_clean_face's_outermost_heavy_atom_ang": -2.0, "binding_energy_eV": {"r²SCAN": 35.53, "HSE06": 35.67, "PBEsol": 35.46}, "shifts": [{"from": "the substrate's own line", "eV": {"r²SCAN": 0.54, "HSE06": 0.56, "PBEsol": 0.5}, "initial-state_part_in_r²SCAN_eV": 0.37, "final-state_part_in_r²SCAN_eV": 0.17}], "in_r²SCAN": {"bader_charge_without_and_with_the_hole_e": [0.43, 0.08], "correction_for_the_hole's_images_already_included_eV": 2.39}}, {"line": "Cl 2p3/2", "atom": "Cl4", "which_is": "Cl bonded to Si", "atoms_like_it_with_itself": 4, "bond_lengths_ang": {"Si": [2.05]}, "height_over_the_clean_face's_outermost_heavy_atom_ang": -0.1, "binding_energy_eV": {"r²SCAN": 204.76, "HSE06": 204.76, "PBEsol": 204.67}, "in_r²SCAN": {"bader_charge_without_and_with_the_hole_e": [-0.73, -0.01], "correction_for_the_hole's_images_already_included_eV": 2.55}}, {"line": "Si 2p3/2", "atom": "Si5", "which_is": "Si bonded to Cl, Si and 2 Ge", "atoms_like_it_with_itself": 2, "bond_lengths_ang": {"Cl": [2.05], "Si": [2.35], "Ge": [2.39, 2.46]}, "height_over_the_clean_face's_outermost_heavy_atom_ang": -2.1, "binding_energy_eV": {"r²SCAN": 106.08, "HSE06": 106.21, "PBEsol": 106.05}, "shifts": [{"from": "the substrate's own line", "eV": {"r²SCAN": 0.77, "HSE06": 0.77, "PBEsol": 0.69}, "initial-state_part_in_r²SCAN_eV": 0.56, "final-state_part_in_r²SCAN_eV": 0.21}], "in_r²SCAN": {"bader_charge_without_and_with_the_hole_e": [0.92, -0.06], "correction_for_the_hole's_images_already_included_eV": 2.38}}, {"line": "Ge 3d5/2", "atom": "Ge6", "which_is": "Ge bonded to Cl, 2 Si and Ge", "atoms_like_it_with_itself": 2, "bond_lengths_ang": {"Cl": [2.16], "Si": [2.41, 2.46], "Ge": [2.44]}, "height_over_the_clean_face's_outermost_heavy_atom_ang": -2.1, "binding_energy_eV": {"r²SCAN": 35.53, "HSE06": 35.67, "PBEsol": 35.46}, "shifts": [{"from": "the substrate's own line", "eV": {"r²SCAN": 0.54, "HSE06": 0.56, "PBEsol": 0.5}, "initial-state_part_in_r²SCAN_eV": 0.34, "final-state_part_in_r²SCAN_eV": 0.2}], "in_r²SCAN": {"bader_charge_without_and_with_the_hole_e": [0.32, -0.12], "correction_for_the_hole's_images_already_included_eV": 2.39}}, {"line": "Ge 3d5/2", "atom": "Ge7", "which_is": "Ge bonded to Cl and 3 Si", "atoms_like_it_with_itself": 1, "bond_lengths_ang": {"Cl": [2.16], "Si": [2.4, 2.41, 2.46]}, "height_over_the_clean_face's_outermost_heavy_atom_ang": -2.1, "binding_energy_eV": {"r²SCAN": 35.52, "HSE06": 35.67, "PBEsol": 35.46}, "shifts": [{"from": "the substrate's own line", "eV": {"r²SCAN": 0.54, "HSE06": 0.55, "PBEsol": 0.5}, "initial-state_part_in_r²SCAN_eV": 0.32, "final-state_part_in_r²SCAN_eV": 0.22}], "in_r²SCAN": {"bader_charge_without_and_with_the_hole_e": [0.24, -0.31], "correction_for_the_hole's_images_already_included_eV": 2.39}}, {"line": "Si 2p3/2", "atom": "Si8", "which_is": "Si bonded to Cl, 2 Si and Ge", "atoms_like_it_with_itself": 1, "bond_lengths_ang": {"Cl": [2.05], "Si": [2.35, 2.36], "Ge": [2.47]}, "height_over_the_clean_face's_outermost_heavy_atom_ang": -2.1, "binding_energy_eV": {"r²SCAN": 106.07, "HSE06": 106.2, "PBEsol": 106.04}, "shifts": [{"from": "the substrate's own line", "eV": {"r²SCAN": 0.76, "HSE06": 0.76, "PBEsol": 0.68}, "initial-state_part_in_r²SCAN_eV": 0.51, "final-state_part_in_r²SCAN_eV": 0.25}], "in_r²SCAN": {"bader_charge_without_and_with_the_hole_e": [0.81, -0.29], "correction_for_the_hole's_images_already_included_eV": 2.38}}], "agreement_of_the_functionals": {"shifts_whose_sign_they_agree_on": 6, "shifts_whose_sign_they_disagree_on": 0, "their_mean_span": "0.07 eV, or 11% of the shifts' mean size"}, "structure": {"about": "In Å, with z along the outward normal. The atoms with lines are numbered, and the slab's nearest atoms follow.", "cell_ang": [[11.067, 0.0, 0.0], [0.0, 11.067, 0.0], [0.0, 0.0, 22.0]], "atoms": ["Cl1 0.00 0.00 0.00", "Si2 2.29 -2.28 -1.96", "Ge3 -0.50 -4.99 -1.98", "Cl4 -2.76 -8.38 -0.06", "Si5 -3.25 -7.87 -1.98", "Ge6 6.08 4.94 -2.00", "Ge7 0.55 -0.54 -2.02", "Si8 3.29 2.29 -2.03", "Cl 2.75 -2.78 -0.04", "Cl 2.79 2.82 -0.12", "Cl 0.01 -5.47 0.07", "Cl 5.53 5.44 0.03", "Si -4.16 -9.61 -3.26", "Si 1.51 1.31 -3.22", "Si 4.24 4.05 -3.29", "Ge 4.10 -1.35 -3.19", "Ge -1.43 -6.90 -3.18", "Ge 1.39 -4.09 -3.25", "Si -1.29 -1.47 -3.26", "Ge 7.03 6.85 -3.18", "Si -2.22 -3.22 -1.99", "Ge 5.05 0.56 -2.02", "Si 5.58 2.74 -4.73", "Si 0.02 -2.77 -4.73", "Ge 2.79 0.01 -4.74", "Ge 8.34 5.53 -4.74"]}, "run_times": ["the ground state of a slab in VASP, in PBEsol and then r²SCAN, with its answer to a field (80 atoms): 543 s on 16 vCPUs (AMD EPYC).", "the ground state of a slab in VASP, in PBEsol and then r²SCAN and then HSE06 (80 atoms): 1,355 s on 16 vCPUs (AMD EPYC).", "a core hole of a slab in VASP, in PBEsol and then r²SCAN, 10 runs (80 atoms): 281 to 553 s each on 16 vCPUs (AMD EPYC, Intel Xeon).", "a core hole of a slab in VASP, in PBEsol and then r²SCAN and then HSE06, 10 runs (80 atoms): 800 to 3,599 s each on 16 vCPUs (AMD EPYC)."]}